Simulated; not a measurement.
{"formula": "ZnPbP14", "space_group": "Pnma", "property": "elastic stiffness", "method": {"name": "r²SCAN, from the stresses under strains of about 1% with the atoms relaxed, at 0 K", "program": "dft", "known_error": "In our tests of r²SCAN on semiconductors and insulators without moments, the bulk modulus was typically 6% from the measured one (167 crystals), and the shear modulus 4%, mostly too high (57)."}, "notes": ["The constants are the independent ones, in Voigt's notation, with x along a and y in the plane of a and b.", "The first three moduli are a polycrystal's, as Hill's means of Reuss's and Voigt's bounds, and they give the sound speeds and the Debye temperature. The hydrostatic bulk modulus is a single crystal's, in the limit of zero pressure. The minimum conductivity is Cahill's estimate of what vibrations alone would carry in the same solid fully disordered, at high temperature, and isn't the crystal's.", "An elastically stable crystal can still have unstable vibrations.", "The values leave out spin–orbit coupling."], "caution": "Some of these results are doubtful; see the notes after them.", "values": {"bulk_modulus_GPa": 29.6, "shear_modulus_GPa": 21.4, "young_modulus_GPa": 51.8, "poisson_ratio": 0.21, "elastically_stable": true, "elastic_constants_GPa": {"C11": 34.9, "C12": 7.7, "C13": 7.8, "C22": 183, "C23": 18.5, "C33": 44.2, "C44": 25.3, "C55": 17.4, "C66": 9.7}, "density_g_per_cm3": 3.42, "hydrostatic_bulk_modulus_GPa": 22.6, "bulk_modulus_bounds_GPa": [22.6, 36.6], "shear_modulus_bounds_GPa": [17.2, 25.7], "universal_anisotropy_index": 3.1, "bulk_over_shear_modulus": 1.38, "young_moduli_along_x_y_z_GPa": [33.4, 174, 40.9], "linear_compressibilities_along_x_y_z_per_TPa": [24.2, 2.71, 17.2], "longitudinal_sound_speed_km_per_s": 4.13, "transverse_sound_speed_km_per_s": 2.5, "mean_sound_speed_km_per_s": 2.77, "debye_temperature_K": 297, "minimum_lattice_thermal_conductivity_W_per_m_K": 0.66}, "structure": {"cell": {"a": 12.962, "b": 9.836, "c": 10.756}, "sites": [["Zn", "4c", 0.1738, 0.25, -0.0058], ["Pb", "4c", 0.32, 0.25, 0.5869], ["P", "4c", 0.0277, 0.25, 0.8465], ["P", "4c", 0.0932, 0.25, 0.3944], ["P", "4c", 0.3168, 0.25, 0.8489], ["P", "4c", 0.4504, 0.25, 0.2229], ["P", "8d", 0.024, 0.5779, 0.8515], ["P", "8d", 0.0575, 0.0832, 0.7144], ["P", "8d", 0.0864, 0.5778, 0.4097], ["P", "8d", 0.143, 0.055, 0.1248], ["P", "8d", 0.185, 0.079, 0.3208]], "relaxed_in": "r²SCAN", "starting_structure": "a calculated one from the Materials Project"}, "ground_state": {"method": "r²SCAN", "program": "dft", "energy_above_hull_meV_per_atom": 0, "magnetic_order": "none"}, "notes_on_the_results": {"notes": ["The crystal is so anisotropic that its polycrystal's moduli are only a rough guide.", "The remaining notes are on the crystal's structure and ground state.", "Learned potentials relaxed some other structures of this formula and put them higher, and DFT didn't calculate them, so one may still be lower.", "Spin–orbit coupling narrows the gap in r²SCAN little, if at all. In our tests on such compounds of Pb, Bi or Po, that gap was typically 20 to 30% narrower than HSE06's, which may itself be too wide."]}, "run_times": {"this_property": ["r²SCAN relaxation in a fixed cell for the elastic constants, 7 runs (64 atoms, 3×3×3 k-mesh): from 71 s (4 steps) to 2.4 min (7 steps) on 16 vCPUs (Intel Xeon), summing to 12 min."]}}